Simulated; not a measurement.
{"formula": "La6Zn5Ga", "space_group": "Cmmm", "property": "relaxed structure and formation energy", "method": {"name": "r²SCAN", "program": "dft", "known_error": "On alloys and other crystals with few anions or none in our tests, it missed measured formation enthalpies by 0.05 eV per atom and volumes by 1.5% on average. Its competing phases and elements may have used any of our builds. Put on one zero, their energies agreed within 0.13 meV per atom in nine of ten, but about one magnetic run in fifty ended in another state."}, "notes": ["A learned potential took the relaxation's first steps, and DFT finished it. No distortion of lower symmetry was looked for, except any that an order of spins or orbitals brings, so the crystal may be unstable against one.", "The hull is built from a list of measured and predicted phases of these elements, in the same method. Most of those were relaxed by a learned potential and then loosely by DFT, which in a few left the potential's cell as it was.", "The states at the Fermi level are averaged over about 0.1 eV.", "A label such as La1 counts that element's sites, in the structure's order.", "The formation energy is relative to double hcp La, hcp Zn and α-Ga.", "Our list of phases has no other structure of this formula, so none was compared."], "structure": {"cell": {"a": 5.313, "b": 15.937, "c": 7.522}, "sites": [["La", "4k", 0, 0, 0.2542], ["La", "8n", 0, 0.3341, 0.2519], ["Zn", "2b", 0.5, 0, 0], ["Zn", "4i", 0, 0.1672, 0], ["Zn", "4j", 0, 0.1698, 0.5], ["Ga", "2c", 0.5, 0, 0.5]], "relaxed_in": "r²SCAN", "before_relaxation": {"source": "a calculated one from the Alexandria database", "space_group": "Cmmm", "cell": {"a": 5.31, "b": 15.962, "c": 7.536}, "sites": [["La", "4k", 0, 0, 0.2529], ["La", "8n", 0, 0.3341, 0.2523], ["Zn", "2b", 0.5, 0, 0], ["Zn", "4i", 0, 0.1669, 0], ["Zn", "4j", 0, 0.1689, 0.5], ["Ga", "2c", 0.5, 0, 0.5]]}}, "values": {"formation_energy_eV_per_atom": -0.379, "energy_above_hull_meV_per_atom": 13, "cohesive_energy_eV_per_atom": 3.19, "band_gap_eV": 0.0, "states_at_fermi_level_per_eV_per_atom": 1.05, "unenhanced_sommerfeld_coefficient_mJ_per_K2_per_mol_of_atoms": 2.46, "density_g_per_cm3": 6.41, "volume_Å3_per_atom": 26.54, "magnetic_order": "none", "dimensions_of_bonding": 3, "is_polar": false, "nearest_neighbours_Å": {"La–Zn": 3.22, "La–Ga": 3.24}, "neighbours": {"La1": "2 Ga at 3.24 Å, 6 Zn (2 at 3.27 and 4 at 3.28 Å) and 6 La (1 at 3.70, 4 at 3.75 and 1 at 3.82 Å)", "La2": "7 Zn at 3.22 to 3.27 Å, 1 Ga at 3.24 Å and 6 La at 3.73 to 3.79 Å", "Zn1": "8 La (4 at 3.25 and 4 at 3.27 Å)", "Zn2": "8 La (4 at 3.26, 2 at 3.27 and 2 at 3.28 Å)", "Zn3": "8 La (2 at 3.22, 4 at 3.25 and 2 at 3.28 Å)", "Ga": "8 La at 3.24 Å [cube]"}, "shortest_distances_of_other_pairs_Å": {"Zn–Zn": 3.69, "Zn–Ga": 3.76}, "lowest_mixture_of_other_formulas": [{"formula": "LaZn", "space_group": "Pm-3m", "share_of_atoms": 0.611, "formation_energy_eV_per_atom": -0.329, "structure_is_from": "the Materials Project"}, {"formula": "La5Ga3", "space_group": "P4/ncc", "share_of_atoms": 0.222, "formation_energy_eV_per_atom": -0.557, "structure_is_from": "the Materials Project"}, {"formula": "LaZn2", "space_group": "Imma", "share_of_atoms": 0.167, "formation_energy_eV_per_atom": -0.4, "structure_is_from": "the Materials Project"}], "energy_above_that_mixture_meV_per_atom": 13}, "notes_on_the_results": {"notes": ["The relaxed crystal is itself among the listed phases, one from Alexandria.", "No lower state came from starting with parallel or opposed spins."]}, "run_times": {"relaxation_and_ground_state": ["The learned potential PET-MAD, first guess at the structure, which DFT may not use (12 atoms): 8 s on 4 vCPUs (AMD EPYC).", "r²SCAN single point, 12 runs (12 atoms): from 15 s (120 k-points, light settings) to 57 s (120 k-points, spin-polarised, light settings) on 4 vCPUs (AMD EPYC), summing to 7.0 min.", "r²SCAN single point, 8 runs: from 15 s (12 atoms, 320 k-points) to 28 s (24 atoms, 96 k-points, spin-polarised, light settings) on 16 vCPUs (AMD EPYC), summing to 2.8 min.", "r²SCAN relaxation (12 atoms, 144 k-points, 4 steps): 13 s on 16 vCPUs (AMD EPYC).", "r²SCAN single point with band energies (12 atoms, 144 k-points, bands at 134 k-points): 24 s on 16 vCPUs (AMD EPYC).", "Together these used 84 vCPU-minutes."]}}